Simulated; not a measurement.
{"formula": "NiCoAsO6", "space_group": "P-31c", "property": "Bader charges", "method": {"name": "r²SCAN+U (U = 2.4 eV on Ni and 2.3 eV on Co), with Bader's analysis of the density", "program": "our DFT code", "known_error": "In our tests on over 100 crystals, our DFT code's and VASP's mean charges of an element differed by 0.01 e in the median, and by about 0.3 e at most, in perchlorates, where our DFT code's match a calculation with all the electrons."}, "notes": ["A Bader charge is not an oxidation state: in a salt it's usually smaller, and in an alloy it also counts how the atoms share the space.", "Our own script averages the atoms' charges, and gives any maximum of the density on a bond between two like atoms of a non-metal or metalloid to those atoms.", "Electrons between the atoms, as in an electride, count as an atom's unless the density has a maximum there.", "The remaining notes are on the crystal's structure and ground state.", "r²SCAN+U can choose the wrong magnetic order, or give one to a crystal that really has none."], "caution": "The crystal's structure or ground state is in some doubt; see the notes after the results.", "values": {"mean_charges_e": {"Ni": 1.48, "Co": 1.7, "As": 2.89, "O": -1.01}, "mean_basin_volumes_Å3": {"Ni": 8.5, "Co": 6.5, "As": 5.8, "O": 10.7}}, "structure": {"cell": {"a": 4.79, "c": 8.529}, "sites": [["Ni", "2b", 0, 0, 0], ["Co", "2c", "1/3", "2/3", 0.25], ["As", "2d", "2/3", "1/3", 0.25], ["O", "12i", 0.0041, 0.3549, 0.6348]], "relaxed_in": "r²SCAN+U (U = 2.4 eV on Ni and 2.3 eV on Co)", "starting_structure": "a calculated one from the Alexandria database"}, "ground_state": {"method": "r²SCAN+U", "program": "our DFT code", "energy_above_hull_meV_per_atom": 129, "magnetic_order": "ferromagnetic"}, "notes_on_the_results": {"notes": ["The remaining notes are on the crystal's structure and ground state.", "The Ni and Co ions lie on a symmetry axis and, by a rough count from the net moment, may have their d level partly filled, and no run started from a Jahn–Teller distortion that alternates from ion to ion. So r²SCAN+U could have missed a gap that needs such a distortion, or an order of the orbitals or charges.", "The crystal comes out as a metal with its U, which suits insulators: a U favours moments, and an order of charges or orbitals that would open a gap can be missed."]}, "run_times": {"this_property": ["Our DFT code, r²SCAN+U single point with Bader charges (18 atoms, 768 k-points, spin-polarised): 52 s on 16 vCPUs (AMD EPYC)."]}}